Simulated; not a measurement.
{"formula": "PbO", "space_group": "Aem2", "property": "Bader charges", "method": {"name": "r²SCAN+rVV10, with Bader's analysis of the density", "program": "our DFT code", "known_error": "In our tests on over 100 crystals, our DFT code's and VASP's mean charges of an element differed by 0.01 e in the median, and by about 0.3 e at most, in perchlorates, where our DFT code's match a calculation with all the electrons."}, "notes": ["A Bader charge is not an oxidation state: in a salt it's usually smaller, and in an alloy it also counts how the atoms share the space.", "Our own script averages the atoms' charges, and gives any maximum of the density on a bond between two like atoms of a non-metal or metalloid to those atoms.", "The values leave out spin–orbit coupling.", "The remaining notes are on the crystal's structure and ground state.", "The gap in r²SCAN+rVV10 is typically 20 to 30% too narrow, by our tests.", "With spin–orbit coupling a gap in r²SCAN+rVV10 is usually too narrow, so it needn't be nearer the real one than the gap without."], "caution": "The crystal's structure or ground state is in some doubt; see the notes after the results.", "structure": {"cell": {"a": 6.057, "b": 4.871, "c": 5.07}, "sites": [["Pb", "4c", 0.229, 0.25, 0], ["O", "4c", 0.1344, 0.25, 0.444]], "relaxed_in": "r²SCAN+rVV10", "starting_structure": "a calculated one from the Open Quantum Materials Database"}, "values": {"mean_charges_e": {"Pb": 1.24, "O": -1.24}, "mean_basin_volumes_Å3": {"Pb": 24.0, "O": 13.4}}, "ground_state": {"method": "r²SCAN+rVV10", "program": "our DFT code", "energy_above_hull_meV_per_atom": 36, "magnetic_order": "none"}, "notes_on_the_results": {"notes": ["The remaining notes are on the crystal's structure and ground state.", "The crystal lies 36 meV per atom above another structure of this formula, a measured one (COD 9012701) in space group P4/nmm."]}, "run_times": {"this_property": ["Our DFT code, r²SCAN+rVV10 single point with Bader charges (4 atoms, 480 k-points): 9 s on 4 vCPUs (AMD EPYC)."]}}